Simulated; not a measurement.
{"formula": "Rb3In(IO3)6", "space_group": "P-1", "property": "large polarons", "method": {"name": "r²SCAN, by Fröhlich's model and Feynman's solution of it, from the band masses, the Born charges and the vibrations at Γ", "program": "dft", "known_error": "In our tests on six simple semiconductors and halides, the electrons' coupling lay within 20% of the value that follows from measurements in five (listed by Devreese, arXiv:cond-mat/0004497) and was half of it in CuCl (whose measured phonon we took from memory), and holes, edges of d or f bands and compounds of Pb, Bi or Po weren't tested."}, "notes": ["Spin–orbit coupling is left out. Where an edge is made of the levels of In or I, other than s levels, it can change that carrier's mass severalfold, and the other values change with the mass.", "Masses are in electron masses, at the polar phonons' energy from each band edge, and α is the Fröhlich coupling. The model leaves out short-range forces, which can trap a carrier whatever its α.", "Here k is in the reciprocal vectors of the cell that is given.", "The remaining notes are on the crystal's structure and ground state.", "The gap in r²SCAN is typically 20 to 30% too narrow, by our tests."], "values": {"electron_frohlich_coupling": 3.13, "electron_polaron_binding_meV": 125, "electron_polaron_mass_m_e": 1.6, "hole_frohlich_coupling": 4.78, "hole_polaron_binding_meV": 200, "hole_polaron_mass_m_e": null, "mean_longitudinal_polar_phonon_meV": 38}, "structure": {"cell": {"a": 7.091, "b": 7.096, "c": 10.756, "alpha": 88.06, "beta": 71.72, "gamma": 72.76}, "sites": [["Rb", "1a", 0, 0, 0], ["Rb", "2i", 0.1657, 0.0216, 0.6031], ["In", "1e", 0.5, 0.5, 0], ["I", "2i", 0.032, 0.5247, 0.8105], ["I", "2i", 0.4102, 0.4499, 0.3633], ["I", "2i", 0.4413, 0.9627, 0.1901], ["O", "2i", 0.0408, 0.5515, 0.3214], ["O", "2i", 0.0758, 0.2093, 0.1847], ["O", "2i", 0.1686, 0.5401, 0.0504], ["O", "2i", 0.2923, 0.1505, 0.8134], ["O", "2i", 0.3048, 0.8471, 0.3265], ["O", "2i", 0.3389, 0.5668, 0.6151], ["O", "2i", 0.4062, 0.2007, 0.3987], ["O", "2i", 0.4283, 0.8163, 0.0548], ["O", "2i", 0.4732, 0.6026, 0.8157]], "relaxed_in": "r²SCAN", "starting_structure": "a calculated one from the Materials Project"}, "ground_state": {"method": "r²SCAN", "program": "dft", "energy_above_hull_meV_per_atom": 0, "magnetic_order": "none"}, "notes_on_the_results": {"notes": ["ε∞ is 3.46 and ε₀ is 8.51, and 1/ε∞ − 1/ε₀, as a mean over directions, is 0.171. The longitudinal polar modes that screen most lie between 13 and 102 meV. One mean stands for them only roughly.", "Electrons, at a point near k = (0.59, 0.4, 0.33): the conductivity mass is 0.81, and α uses ⟨√m⟩² = 0.80. Summed over the polar modes, α is 3.13, and with a mean phonon of 38 meV the length √(ħ/2mω) is 11.2 Å. The polaron is bound by 125 meV, and its mass is 1.6.", "Holes, at the zone-boundary point k = (0, 0, 0.5): the conductivity mass is 1.4, and α uses ⟨√m⟩² = 1.9. Summed over the polar modes, α is 4.78, and with a mean phonon of 39 meV the length √(ħ/2mω) is 7.2 Å. The polaron is bound by 200 meV, and its mass is 8.0. With the band's anisotropy, the coupling adds to the polaron's mass, to first order, as α = 6.61 would in a round band. By direction and band, the masses run from about 0.61 to 12 or more, so one mass stands for them only roughly. The polaron's mass counts as no value, since at so strong a coupling it rises steeply with any error in α, and the carrier may trap itself.", "Each band within 0.12 eV of an edge is calculated out to 0.4 Å⁻¹ from it, and interpolated smoothly between the calculated directions. The conductivity mass is from the carriers' mean squared speed in those bands, by Boltzmann's weights. Their kT is set to two fifths of the phonons' energy, so that a parabolic band's current would be carried at that energy.", "For the coupling and the range of masses, a band is taken as a parabola in each direction, which understates α and the polaron's mass where it flattens further out. Where it doesn't reach the phonons' energy, the parabola is fitted where it comes nearest to that, and is rough. In the coupling, a split-off band counts by its Boltzmann factor at 300 K, or is left out if it's over 0.04 eV away and flat in some direction. A polaron's mass is the conductivity mass times the factor that Feynman's whole solution gives for the ellipsoid that best fits its band."]}, "run_times": {"this_property": ["r²SCAN DFPT Γ-point phonons, permittivity and Born charges with their ground state (28 atoms, 24 k-points, further k-points of its own for the field's response): 1.7 min on 16 vCPUs (Intel Xeon).", "r²SCAN single point with band energies, 6 runs (28 atoms, 24 k-points): from 12 s (bands at 1 k-point) to 92 s (bands at 393 k-points) on 16 vCPUs (Intel Xeon), summing to 3.5 min.", "Together these used 83 vCPU-minutes."]}}